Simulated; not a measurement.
{"film": "organosilicate glass (SiCOH) with two methyl groups to three Si", "gas": "Cl₂", "method": "Plane-wave PAW DFT in VASP 6.6.1, at Γ, in fixed periodic cells with one neutral molecule or atom of the gas. The learned potential PET-MAD-S 1.6, with D3, proposed the sites and paths, and chose the optimiser's steps. Any structure here was then relaxed on r²SCAN+rVV10's own forces, with a cutoff of 400 eV and VASP's standard PAW datasets for most non-metals. Those settings also gave the vibrations, and leave multiple bonds such as N₂'s about 1% too long. Energies are single points at those structures, with more accurate datasets and a cutoff of 600 eV, in r²SCAN+rVV10, rev-vdW-DF2, PBE0-D3(BJ) and r²SCAN. The last lacks long-range dispersion, and any of them may prefer another site or path than the first's. Spin is assumed to be absent. Energies have no zero-point or thermal term, unless they say so.", "cells": "The film is modelled by 5 periodic cells, with no surface, which were chosen from 12 for a low energy and a wide gap. Each was built from chosen groups, with no dangling bond, by Wooten, Winer and Weaire's bond switching on our own rough springs, at a chosen 1.45 g/cm³, so its chemistry is assumed, and a deposited film has more defects. The learned potential PET-MAD-S 1.6 then relaxed each, with or without a brief anneal, and kept whichever of 50 or more local disturbances lowered it, and r²SCAN+rVV10 relaxed it to zero stress. This case tried 5 of them, with their atoms relaxed again in VASP.", "check_against_measurements": "This case has no verdict of its own. r²SCAN+rVV10's medians, with zero-point energy, were compared with measurements by marks that were set beforehand. Plain, melt-quenched amorphous SiO₂ passes, against silica glass. For He, Ne, H₂, O₂, Ar and N₂ the barriers to diffusion are off by 0.11 eV (14%) on average, and the permeabilities, at 200 to 1,000 °C, by a factor of 5. With Kr too, the permeabilities' activation energies are off by 0.16 eV (19%). Ar's barriers are too high, and O₂'s and N₂'s too low. SiO₂ of ordinary density that was built by bond switching is too open: its permeabilities are about 30 times too high, and their activation energies just miss their mark of 25%. A looser set of four barriers to diffusion, whose real films may differ from these cells, is off by 44%, and misses its mark of 35%. He's in amorphous ZrSiO₄ is within 1%, and water's is too low by under 10% in SiO₂ and by about a quarter in porous SiCOH, but H₂'s in hydrogenated carbon is six times too high. Against membranes that probably have pores or defects, with no mark, the activation energies of He and H₂ in SiC:H are six to eight times too high, and in the most methylated SiCOH, He's is about 20% too high and CO₂'s a third of the measured one. So a deposited film may pass a gas far more easily than these cells do.", "known_errors": "These are of the barrier to permeation in r²SCAN+rVV10, with percentages of the values' mean size. A case's cells scatter by 0.42 eV (37%) on average, as a standard deviation, so a median of five is itself rough. In cells of 22 films, nearly all of light elements, eight k-points or single points in a second code (our DFT code) each moved it by under 0.01 eV (under 1%) on average. Relaxing at the final settings moved it by 0.02 eV (1%), mostly through one cell that fell by a fifth. In the learned potential, eight copies of the cell with one molecule lowered it by 0.04 eV (3%) on average, and by up to 0.12 eV, in the 20 that converged. A harder search from another seed gave the same value, to 0.03 eV, in 24 of 28 cells, a lower one in two, a higher one in one, and no path in one. ", "film_alone": {"atoms_in_a_cell": {"Si": 27, "C": 18, "O": 45, "H": 54}, "density_g_per_cm3": 1.61, "median_gap_at_Γ_eV": {"r²SCAN+rVV10": 6.12, "rev-vdW-DF2": 5.34, "PBE0-D3(BJ)": 7.88, "r²SCAN": 6.26}}, "definitions": "A cell's path is the lowest that was found on which the gas can go on without end, in any one direction, through the periodic film. A window is a narrow place between two voids, and a top is a maximum of the energy along a path. The barrier to permeation is the highest top's energy minus the free gas's, and is negative where the whole path lies below that. The barrier to diffusion is that top's energy minus the cell's lowest site's, for a gas that has come to equilibrium among the sites. The gas has to stay whole, with no new covalent bond, though it may bind to a metal's ion, and H₂O, NH₃, HF and H₂ to any cation. Nothing here includes pinholes, cracks, grain boundaries, pores wider than a cell or transport after a reaction, any of which can carry far more in a real film. The potential searched the windows, dropping any hop in which the gas reacts, and it alone shows that a path joins up. DFT converged those of its tops that could be the highest, and their rivals, and then relaxed to both sides of the highest. A ring is a loop of the film's bonds at that top. The gas is followed in straight lines from the top to the minima on both sides, and may cross the smallest ring well before or after the top, which counts only if that ring is still whole. A larger ring is also named if one was found around the gas at the top. A top's lowest vibration is taken for the one along the path, and is left out. The gas's vibrations are harmonic, with the film held. One whose force constant is negative or under 0.05 eV/Å² is listed as soft, and is raised to that wherever it's used. The film's strain energy is that of its atoms as they stand, with the gas taken away, minus the relaxed film's. Two of the film's atoms count as bonded up to 0.33 Å beyond their covalent radii's sum, but not a metal to a metal, Si or Ge, nor two cations that only share an edge. A bond is listed as broken or made only if their distance also changes by more than 0.5 Å.", "cells_with_a_value": 5, "doubts": ["Some of these results are doubtful; see the notes after them."], "median_barrier_to_permeation_eV": {"r²SCAN+rVV10": 0.32, "rev-vdW-DF2": 0.42, "PBE0-D3(BJ)": 0.38, "r²SCAN": 0.71}, "methods_with_dispersion_agree_on_that": {"on_the_sign": true, "spread_eV": 0.1, "as_a_percent_of_r²SCAN+rVV10's": 31}, "median_barrier_to_diffusion_eV": {"r²SCAN+rVV10": 0.78, "rev-vdW-DF2": 0.84, "PBE0-D3(BJ)": 0.79, "r²SCAN": 0.85}, "r²SCAN+rVV10's_medians_with_the_gas's_zero-point_energy_eV": {"permeation": 0.35, "diffusion": 0.79}, "rough_permeability": {"about": "By transition-state theory at each cell's highest top alone: (kT/h) × (q_top/q_gas) × exp(−E/kT) × L²/(3V) ÷ RT. E is the barrier to permeation with no zero-point energy, L the path's repeat and V the cell's volume. q_top is the partition function of the gas's vibrations there, less the lowest, and q_gas the free ideal gas's in a unit volume, both from the bottoms of their wells. Every method takes r²SCAN+rVV10's vibrations. For a dilute gas, the flux through a film is this times the difference in pressure, divided by the thickness. It leaves out other paths and tops, tunnelling, the film's own motion and any change in the film on heating. It's therefore uncertain by a power of ten at best, and by many where the barrier is high, the film is cold or the cells differ. At 25 °C the median cell's lowest site would be half full at about 1e5 Pa, above which the gas isn't dilute and this may not hold.", "median_log10_of_mol_per_m_s_Pa": {"25 °C": {"r²SCAN+rVV10": -21.8, "rev-vdW-DF2": -23.5, "PBE0-D3(BJ)": -22.8, "r²SCAN": -28.4}, "200 °C": {"r²SCAN+rVV10": -19.5, "rev-vdW-DF2": -20.5, "PBE0-D3(BJ)": -20.1, "r²SCAN": -23.6}, "400 °C": {"r²SCAN+rVV10": -18.2, "rev-vdW-DF2": -19.0, "PBE0-D3(BJ)": -18.7, "r²SCAN": -21.1}}, "r²SCAN+rVV10's_in_each_cell": {"25 °C": [-27.2, -20.5, -21.8, -21.9, -18.0], "200 °C": [-22.9, -18.5, -19.5, -19.6, -17.1], "400 °C": [-20.6, -17.5, -18.2, -18.3, -16.5]}}, "by_cell": {"cell 1": {"search": "The potential tried 73 windows and relaxed 66 hops among 83 sites, in 47,217 force calls. The path repeats after 12.1 Å. DFT was run at 3 of its 9 tops, and at 5 of rival paths.", "highest_top": {"energy_above_the_free_gas_eV": {"r²SCAN+rVV10": 0.65, "rev-vdW-DF2": 0.79, "PBE0-D3(BJ)": 0.7, "r²SCAN": 1.08}, "r²SCAN+rVV10": {"it_is": "the highest of a few structures that were relaxed across the path, as no saddle converged near the proposed one", "zero-point_energy_above_the_free_gas's_eV": 0.03, "gas's_wavenumbers_per_cm": [50, 100, 130, 140, 560], "gas's_bonds_Å": [1.973], "nearest_contacts_Å": "Cl···H 2.61, Cl···H 2.67, Cl···H 2.73, Cl···H 2.74, Cl···H 2.82, Cl···H 2.82", "gas's_Bader_charge": 0.01, "from_its_centre_to_the_untouched_film's_nearest_atom_Å": 1.81, "film's_largest_move_Å": "H 2.14", "film's_strain_energy_eV": 0.75, "film's_bonds_changed": "none", "gas's_atoms_from_its_centre_Å": "Cl 0.87 -0.15 -0.45; Cl -0.87 0.15 0.45", "film's_atoms_within_4_Å_of_that_centre": "H -0.94 1.23 -1.93; H 1.27 0.98 2.00; H -0.73 -2.44 -0.83; H -0.25 -1.66 -2.35; H 1.37 2.50 -0.96; O 0.20 -1.86 2.64; C -0.76 -2.53 -1.92; H -0.77 1.63 2.85; H 2.86 -1.32 1.28; C -1.73 1.89 -2.27; H 2.32 -2.54 0.11; C 2.25 1.13 2.45; H -2.52 1.93 -1.51; H 3.00 0.78 1.72; H 2.87 1.69 -1.46; C 2.17 2.49 -1.70; C 2.63 -2.38 1.14; H -1.81 -2.48 -2.22; O -2.17 -2.61 1.81; H -2.52 0.04 3.07"}}, "barrier_to_diffusion_eV": {"r²SCAN+rVV10": 0.98, "rev-vdW-DF2": 1.03, "PBE0-D3(BJ)": 0.95, "r²SCAN": 1.06}, "the_step_across_that_top_in_r²SCAN+rVV10": {"gas's_move_Å": 0.9, "film's_largest_move_Å": 0.4, "top_above_the_minima_on_its_two_sides,_at_the_relaxations'_settings_eV": [0.8, 0.79]}}, "cell 2": {"search": "The potential tried 71 windows and relaxed 54 hops among 79 sites, in 35,943 force calls. The path repeats after 21.1 Å. DFT was run at 3 of its 19 tops, and at 3 of rival paths.", "highest_top": {"energy_above_the_free_gas_eV": {"r²SCAN+rVV10": 0.26, "rev-vdW-DF2": 0.34, "PBE0-D3(BJ)": 0.38, "r²SCAN": 0.69}, "r²SCAN+rVV10": {"it_is": "a converged saddle", "zero-point_energy_above_the_free_gas's_eV": 0.03, "gas's_wavenumbers_per_cm": [80, 110, 110, 180, 530], "gas's_bonds_Å": [1.985], "nearest_contacts_Å": "Cl···H 2.40, Cl···O 2.63, Cl···H 2.75, Cl···H 2.80, Cl···H 2.80, Cl···H 2.82", "gas's_Bader_charge": -0.03, "from_its_centre_to_the_untouched_film's_nearest_atom_Å": 1.57, "film's_largest_move_Å": "H 1.81", "film's_strain_energy_eV": 0.48, "film's_bonds_changed": "none", "gas's_atoms_from_its_centre_Å": "Cl -0.62 -0.77 -0.10; Cl 0.62 0.77 0.10", "film's_atoms_within_4_Å_of_that_centre": "H -1.36 2.12 -0.02; H 2.00 -1.46 1.10; H 0.35 0.41 -2.69; H -0.66 1.74 -2.12; H 3.03 -0.65 -0.07; C -0.48 1.06 -2.96; C 2.98 -0.99 0.97; C -2.28 2.66 0.13; O -2.64 -2.34 -0.72; O 2.01 1.15 2.79; O -2.99 -0.10 -2.11; O 0.81 3.26 1.58; H -2.98 2.41 -0.68; Si -1.99 0.11 -3.40; H -1.53 -2.99 2.06; Si 3.30 0.43 2.10; O 1.19 -3.75 -0.34; O -0.20 -3.09 -2.52"}}, "barrier_to_diffusion_eV": {"r²SCAN+rVV10": 0.7, "rev-vdW-DF2": 0.75, "PBE0-D3(BJ)": 0.79, "r²SCAN": 0.75}, "the_step_across_that_top_in_r²SCAN+rVV10": {"gas's_move_Å": 3.7, "film's_largest_move_Å": 1.7, "smallest_ring_found_that_the_gas_passes_through": "our search found none, but can miss a large one", "top_above_the_minima_on_its_two_sides,_at_the_relaxations'_settings_eV": [0.08, 0.58]}}, "cell 3": {"search": "The potential tried 71 windows and relaxed 74 hops among 114 sites, in 54,142 force calls. The path repeats after 12.3 Å. DFT was run at 1 of its 15 tops, and at 6 of rival paths.", "highest_top": {"energy_above_the_free_gas_eV": {"r²SCAN+rVV10": 0.32, "rev-vdW-DF2": 0.42, "PBE0-D3(BJ)": 0.38, "r²SCAN": 0.71}, "r²SCAN+rVV10": {"it_is": "the highest of a few structures that were relaxed across the path, as no saddle converged near the proposed one", "zero-point_energy_above_the_free_gas's_eV": 0.03, "gas's_wavenumbers_per_cm": [70, 90, 120, 140, 560], "gas's_bonds_Å": [1.973], "nearest_contacts_Å": "Cl···H 2.47, Cl···H 2.53, Cl···H 2.72, Cl···H 2.80, Cl···H 2.81, Cl···H 2.83", "gas's_Bader_charge": -0.01, "from_its_centre_to_the_untouched_film's_nearest_atom_Å": 1.74, "film's_largest_move_Å": "H 1.97", "film's_strain_energy_eV": 0.56, "film's_bonds_changed": "none", "gas's_atoms_from_its_centre_Å": "Cl 0.02 0.70 -0.69; Cl -0.02 -0.70 0.69", "film's_atoms_within_4_Å_of_that_centre": "H -2.32 0.18 1.24; H -1.32 -1.63 -1.62; H -0.04 -2.78 -1.20; H -3.11 0.74 -0.25; O 3.15 -0.69 -0.19; C -1.09 -2.69 -1.49; H 1.81 0.07 2.72; C -3.28 0.48 0.80; H 0.21 2.93 -1.75; O -0.71 0.62 3.35; H 1.63 -1.70 2.61; H 1.30 -0.37 -3.41; C 2.35 -0.87 2.68; O -0.70 2.93 2.12; H 0.15 1.94 -3.25; O 2.90 1.00 -2.22; H -0.13 -1.39 -3.65; C 0.67 2.76 -2.73; Si 3.63 -0.95 1.37"}}, "barrier_to_diffusion_eV": {"r²SCAN+rVV10": 0.79, "rev-vdW-DF2": 0.84, "PBE0-D3(BJ)": 0.79, "r²SCAN": 0.85}}, "cell 4": {"search": "The potential tried 72 windows and relaxed 113 hops among 82 sites, in 64,341 force calls. The path repeats after 12.2 Å. DFT was run at 5 of its 9 tops, and at 6 of rival paths. It found a dip beside the highest, and so searched on beyond that.", "highest_top": {"energy_above_the_free_gas_eV": {"r²SCAN+rVV10": 0.33, "rev-vdW-DF2": 0.44, "PBE0-D3(BJ)": 0.4, "r²SCAN": 0.72}, "r²SCAN+rVV10": {"it_is": "a converged saddle", "zero-point_energy_above_the_free_gas's_eV": 0.03, "gas's_wavenumbers_per_cm": [80, 80, 120, 180, 550], "gas's_bonds_Å": [1.978], "nearest_contacts_Å": "Cl···H 2.53, Cl···H 2.56, Cl···H 2.67, Cl···O 2.84, Cl···O 2.89, Cl···C 3.00", "gas's_Bader_charge": -0.02, "from_its_centre_to_the_untouched_film's_nearest_atom_Å": 1.84, "film's_largest_move_Å": "H 1.58", "film's_strain_energy_eV": 0.52, "film's_bonds_changed": "none", "gas's_atoms_from_its_centre_Å": "Cl 0.45 -0.66 0.58; Cl -0.45 0.66 -0.58", "film's_atoms_within_4_Å_of_that_centre": "H -2.04 -0.52 1.55; O 0.34 1.65 2.52; O 2.24 1.99 0.71; H -1.00 -2.33 -1.84; O 2.15 -1.88 -1.41; C -1.96 -0.21 2.59; Si -1.26 1.48 2.79; O 3.09 0.55 -1.33; H -2.12 2.55 -1.01; H -1.28 2.06 -2.52; O 0.77 -3.45 0.19; H -1.37 -0.96 3.13; Si 1.52 2.62 1.99; H 1.29 0.92 -3.28; Si 1.21 -3.19 -1.36; O -2.02 2.52 1.78; H -3.04 -2.02 -0.71; Si 3.14 2.00 -0.63; C -0.29 -2.98 -2.38; C -1.93 2.81 -2.05; Si 3.43 -0.97 -1.78"}}, "barrier_to_diffusion_eV": {"r²SCAN+rVV10": 0.78, "rev-vdW-DF2": 0.9, "PBE0-D3(BJ)": 0.82, "r²SCAN": 0.89}, "the_step_across_that_top_in_r²SCAN+rVV10": {"gas's_move_Å": 1.3, "film's_largest_move_Å": 1.2, "smallest_ring_found_that_the_gas_passes_through": "our search found none, but can miss a large one", "top_above_the_minima_on_its_two_sides,_at_the_relaxations'_settings_eV": [0.01, 0.14]}}, "cell 5": {"search": "The potential tried 72 windows and relaxed 60 hops among 100 sites, in 48,464 force calls. The path repeats after 16.9 Å. DFT was run at 5 of its 11 tops, and at 3 of rival paths.", "highest_top": {"energy_above_the_free_gas_eV": {"r²SCAN+rVV10": 0.11, "rev-vdW-DF2": 0.24, "PBE0-D3(BJ)": 0.17, "r²SCAN": 0.51}, "r²SCAN+rVV10": {"it_is": "a converged saddle", "zero-point_energy_above_the_free_gas's_eV": 0.03, "gas's_wavenumbers_per_cm": [90, 100, 120, 140, 550], "gas's_bonds_Å": [1.979], "nearest_contacts_Å": "Cl···H 2.62, Cl···H 2.66, Cl···H 2.68, Cl···H 2.70, Cl···H 2.75, Cl···H 2.76", "gas's_Bader_charge": -0.01, "from_its_centre_to_the_untouched_film's_nearest_atom_Å": 1.96, "film's_largest_move_Å": "H 1.64", "film's_strain_energy_eV": 0.36, "film's_bonds_changed": "none", "gas's_atoms_from_its_centre_Å": "Cl -0.16 -0.15 0.96; Cl 0.16 0.15 -0.96", "film's_atoms_within_4_Å_of_that_centre": "H 2.29 -1.12 0.38; H 2.65 0.60 0.15; H 0.97 2.25 1.35; H -2.77 -0.38 0.80; O -1.35 -2.61 -0.52; C 3.03 -0.34 0.57; H -0.66 2.91 1.25; H -2.46 0.02 -2.21; C 0.40 3.17 1.23; H 3.11 -0.23 1.66; H -3.34 0.77 -0.89; H -0.82 -0.78 -3.36; H -2.36 1.78 -1.96; H -1.18 -1.28 3.14; O 0.30 3.24 -1.66; C -3.03 0.91 -1.93; C -3.35 -1.25 1.10; Si -0.25 -3.74 -0.92; O 1.35 -2.76 2.44; Si -2.72 -2.82 0.35"}}, "barrier_to_diffusion_eV": {"r²SCAN+rVV10": 0.6, "rev-vdW-DF2": 0.66, "PBE0-D3(BJ)": 0.58, "r²SCAN": 0.66}, "the_step_across_that_top_in_r²SCAN+rVV10": {"gas's_move_Å": 4.8, "film's_largest_move_Å": 2.2, "smallest_ring_found_that_the_gas_passes_through": "our search found none, but can miss a large one", "top_above_the_minima_on_its_two_sides,_at_the_relaxations'_settings_eV": [0.63, 0.05]}}}, "notes_on_the_results": {"doubts": ["The gas broke up or bonded to the film in 145 of the learned potential's 1340 relaxations to a site. Those runs are left out. Many starts force it into tight places, so that share isn't a likelihood. Such a reaction could hold it more tightly, or carry it through in another form. A path also has to go round any hop in which it reacts, which can make the barrier far higher.", "The search in cell 1 stopped at its limit, so a lower path is more likely to have been missed there.", "The relaxations from the two sides of cell 3's highest top ended in about the same place, so DFT hasn't shown what it joins.", "The search in cell 3 stopped at its limit, so a lower path is more likely to have been missed there.", "The search in cell 4 stopped at its limit, so a lower path is more likely to have been missed there.", "The search in cell 5 stopped at its limit, so a lower path is more likely to have been missed there."]}, "run_times": ["r²SCAN+rVV10 relaxation and vibrations of the free gas, in VASP (2 atoms): 328 s on 16 vCPUs (AMD EPYC).", "single points in r²SCAN+rVV10, then rev-vdW-DF2, then r²SCAN, then PBE0-D3(BJ), in VASP, 16 runs (2 to 146 atoms): 321 to 2,418 s each on 16 vCPUs (AMD EPYC, Intel Xeon).", "r²SCAN+rVV10 relaxation of the film alone, in VASP, 13 runs (144 atoms): 234 to 1,893 s each on 16 vCPUs (AMD EPYC, Intel Xeon).", "the search for sites and paths with the learned potential PET-MAD-S 1.6, 5 runs (146 atoms): 7,150 to 10,975 s each on 16 vCPUs (AMD EPYC, Intel Xeon).", "r²SCAN+rVV10 relaxation of the gas at a site, in VASP, 20 runs (146 atoms): 234 to 763 s each on 16 vCPUs (AMD EPYC, Intel Xeon).", "r²SCAN+rVV10 search for the saddle at a top, in VASP, 41 runs (146 atoms): 463 to 2,967 s each on 16 vCPUs (AMD EPYC, Intel Xeon).", "r²SCAN+rVV10 relaxations from both sides of the highest top, in VASP, 5 runs (146 atoms): 1,161 to 1,816 s each on 16 vCPUs (AMD EPYC).", "single points in r²SCAN+rVV10, in VASP, 10 runs (144 atoms): 273 to 486 s each on 16 vCPUs (AMD EPYC, Intel Xeon).", "r²SCAN+rVV10 vibrations of the gas in the held film, in VASP, 10 runs (146 atoms): 626 to 1,278 s each on 16 vCPUs (AMD EPYC, Intel Xeon)."]}